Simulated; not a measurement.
{"formula": "Ag2In4Ga", "space_group": "C2/m", "property": "plasma frequency and Fermi velocity", "method": {"name": "r²SCAN", "program": "The DFT code and BoltzTraP2 26.3.1", "known_error": "In our tests on 28 metals, its plasma frequencies missed the measured ones by 13% in the median and were mostly too high, most of all in the magnets Fe and FeSn, at 1.7 and 2.6 times the measured."}, "notes": ["BoltzTraP2 interpolated the bands from 2731 irreducible k-points. The sums over the Fermi surface are at 300 K, without spin–orbit coupling. The plasma frequency is Drude's, unscreened. All electrons are taken to have one mean free path λ, which isn't calculated. Correlations that make electrons heavier are left out."], "values": {"plasma_frequency_eV": 6.38, "rms_fermi_velocity_1e5_m_per_s": 9.91, "resistivity_times_mean_free_path_1e-16_ohm_m2": 12.7, "lowest_plasma_frequency_eV": 5.67, "highest_plasma_frequency_eV": 6.91, "resistivity_times_mean_free_path_along_best_axis_1e-16_ohm_m2": 10.9, "resistivity_times_mean_free_path_along_worst_axis_1e-16_ohm_m2": 15.3}, "structure": {"cell": {"a": 13.317, "b": 4.435, "c": 5.735, "beta": 110.27}, "sites": [["Ag", "4i", 0.2109, 0, 0.3314], ["In", "4i", 0.1748, 0, 0.8079], ["In", "4i", 0.4393, 0, 0.6656], ["Ga", "2a", 0, 0, 0]], "relaxed_in": "r²SCAN", "starting_structure": "a calculated one from the Alexandria database"}, "ground_state": {"method": "r²SCAN", "program": "dft", "energy_above_hull_meV_per_atom": 39, "magnetic_order": "none"}, "notes_on_the_results": {"notes": ["The plasma frequency is 6.91 eV along b, 6.50 at 6° from c and 5.67 at 6° from the normal to the bc plane, with a root mean square of 6.38. On their own k-mesh, these sums have 0.36 states per eV and atom at the Fermi level.", "The resistivity times λ is 10.9 × 10⁻¹⁶ Ω m² along b, 12.6 at 8° from c and 15.3 at 8° from the normal to the bc plane, with a harmonic mean of 12.7."]}, "run_times": {"this_property": ["r²SCAN single point with band energies, 8 runs (7 atoms, 315 k-points): from 9 s (bands at 137 k-points) to 22 s (bands at 1,365 k-points) on 16 vCPUs (AMD EPYC), summing to 2.1 min.", "BoltzTraP2, band interpolation and Boltzmann transport, 4 runs (7 atoms, 6 bands): from 12 s (137 irreducible k-points) to 53 s (2,731 irreducible k-points) on 4 vCPUs (AMD EPYC), summing to 93 s.", "Together these used 40 vCPU-minutes."]}}